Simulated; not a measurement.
{"formula": "PtSe", "space_group": "P4_2/m", "property": "band gap under pressure", "method": {"name": "r²SCAN, from cells of slightly less and more volume with the shape and atoms relaxed, at 0 K", "program": "dft", "known_error": "In our tests of r²SCAN on nine mostly stiff crystals without moments, the gap's dE/d ln V was on average 1.0 eV from the measured one and its dE/dP 7 meV per GPa, though a soft crystal's error per GPa can be many times that."}, "notes": ["The slopes leave out spin–orbit coupling, which can change them."], "caution": "The crystal's structure or ground state is in some doubt; see the notes after the results.", "structure": {"cell": {"a": 6.761, "c": 6.948}, "sites": [["Pt", "2c", 0, 0.5, 0], ["Pt", "2e", 0, 0, 0.25], ["Pt", "4j", 0.4707, 0.2573, 0], ["Se", "8k", 0.194, 0.3072, 0.2274]], "relaxed_in": "r²SCAN", "starting_structure": "a calculated one from the Open Quantum Materials Database"}, "values": {"gap_slope_with_pressure_meV_per_GPa": 8.2, "gap_slope_with_log_volume_eV": -1.08, "least_direct_gap_slope_with_log_volume_eV": -1.42, "hydrostatic_bulk_modulus_GPa": 132}, "ground_state": {"method": "r²SCAN", "program": "dft", "energy_above_hull_meV_per_atom": 17, "band_gap_eV": 0.31, "band_gap_with_spin_orbit_eV": 0.28, "magnetic_order": "none"}, "notes_on_the_results": {"notes": ["With 1% less and more volume (steps of 0.01 in ln V), and the shape and atoms relaxed, the pressure changes by +1.35 and −1.28 GPa, which is a bulk modulus of 132 GPa. Each 1% of volume changes a by 0.36% and c by 0.29%.", "The r²SCAN gap changes by +11 meV when squeezed and by −11 meV when stretched, so dE/d ln V is −1.08 eV and dE/dP is 8.2 meV per GPa.", "The least direct gap changes by +14 meV when squeezed and by −14 meV when stretched, so its dE/d ln V is −1.42 eV and its dE/dP is 10.8 meV per GPa.", "The remaining notes are on the crystal's structure and ground state.", "The ground state's band edges weren't searched for again with spin–orbit coupling, so its gap with that may be too wide.", "In r²SCAN, a gap as narrow as this crystal's is often half the real one, or less."]}, "run_times": {"this_property": ["r²SCAN relaxation in a fixed cell, 5 runs (16 atoms, 128 k-points): from 10 s (1 step) to 20 s (4 steps) on 16 vCPUs (AMD EPYC), summing to 78 s.", "r²SCAN single point with band energies, 3 runs (16 atoms, 96 k-points, bands at 32 k-points): 10 to 13 s each on 16 vCPUs (AMD EPYC), summing to 34 s.", "Together these used 30 vCPU-minutes."]}}